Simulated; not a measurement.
{"formula": "BiSiTe3", "space_group": "P-31m", "property": "point defect", "of": {"defect": "Br on Te's site"}, "method": {"name": "r²SCAN+rVV10 supercell at one k-point, searched from several starting structures in PBEsol, corrected for its size, and set against HSE06's band edges", "program": "VASP 6.6.1, with our DFT code for the band edges and the permittivity, and pydefect 0.10.1 for the correction", "known_error": "Twenty donors' levels were 0.15 eV from measured ones on average, but the seven deeper than 0.1 eV were 0.4 off and the worst 1.4; formation energies were 0.5 eV off for Schottky and Frenkel pairs, nearly all in halides, and a like calculation of neutral oxygen vacancies was 0.8 eV off."}, "notes": ["Charges from +1 to −1 were calculated, in a supercell of 50 atoms whose images lie 10.3 Å apart. There, at one mean-value k-point, away from Γ, VASP relaxed ten defect structures with PBEsol, and then, with r²SCAN+rVV10, the best at each charge that the defect held. A relaxation stops, often at its first step in the second functional, once it is predicted to gain under 4 meV more in the first or 8 meV in the second, and that gain is counted. One that runs out of steps may have up to 50 meV left. The size correction (after Kumagai and Oba) uses a static permittivity of 10 to 34 by axis.", "Br₂ is taken as no richer than at 1000 K and 1 bar, and all else is at 0 K.", "Only the nearest neighbours are listed, so longer bonds may be left out.", "The remaining notes are on the crystal's structure and ground state.", "The ground state's two gaps alone don't show whether spin–orbit coupling has inverted the bands.", "Without spin–orbit coupling, the gap in r²SCAN+rVV10 of a compound of Pb, Bi or Po can be far wider than the real one, as it is in PbTe and Bi₂Te₃.", "With spin–orbit coupling a gap in r²SCAN+rVV10 is usually too narrow, unless the bands are inverted, so it needn't be nearer the real one than the gap without."], "caution": "Some of these results are doubtful; see the notes after them.", "structure": {"cell": {"a": 7.294, "c": 7.306}, "sites": [["Bi", "2c", "1/3", "2/3", 0], ["Si", "2e", 0, 0, 0.1584], ["Te", "6k", 0.3265, 0, 0.2725]], "relaxed_in": "r²SCAN+rVV10", "starting_structure": "a calculated one, made by putting other elements into a structure from the Materials Project or the Crystallography Open Database and relaxing it with the learned potential PET-OMat"}, "values": {"host_band_gap_eV": 1.18, "stable_charges": [1, -1], "transition_levels": [{"charges": "+1/-1", "above_valence_band_eV": 0.84, "below_conduction_band_eV": 0.34}], "formation_energy_with_fermi_level_at_valence_band_top_eV": {"+1": 0.14, "-1": 1.82}, "formation_energy_with_fermi_level_in_mid_gap_eV": 0.72, "growth_for_these_energies": {"favours_the_defect": "most", "chemical_potentials_from_elements_at_0_K_eV": {"Br": -1.11, "Te": -0.28}, "in_equilibrium_with": ["elemental Si", "solid SiBr₄ from the Materials Project", "solid BiTeBr from the Materials Project"]}}, "ground_state": {"method": "r²SCAN+rVV10", "program": "our DFT code", "energy_above_hull_meV_per_atom": 0, "magnetic_order": "none"}, "notes_on_the_results": {"notes": ["Aligned by the mean electrostatic potential, HSE06's valence-band top lies 0.16 eV below r²SCAN+rVV10's, and its conduction-band bottom 0.08 eV above r²SCAN+rVV10's, whose gap is 0.94 eV with the supercell's settings. These values leave out spin–orbit coupling, which narrows the ground state's gap by 0.71 eV. Unless it is said below, a deep level stays put while those edges move, so its depth changes by that edge's shift.", "The level (+1/−1) takes more than one electron at once (negative U), and there the charge 0 lies 0.14 eV higher with its electron self-trapped (and its self-interaction taken out).", "At a charge of +1, it has 1 Si at 2.33 Å, where Te had 1 Si at 2.52 Å, and lies 0.3 Å off the site. At a charge of −1, it has 1 Si at 2.28 Å, where Te had 1 Si at 2.52 Å, and lies 0.8 Å off the site.", "The following capture's numbers are only for information, and aren't settled, since one of its two states is never stable. At a charge of 0 the defect can capture a hole from the valence-band top, which frees 0.98 eV. The atoms then move, by 7.6 amu^½ Å in mass-weighted distance, and give 0.48 eV to phonons, so the emission peaks at 0.50 eV. Of that relaxation, 0.06 eV is the correction for the cell's size, mostly for the ions' polarisation beyond it. The motion and its forces are only those within the cell. By the forces that set off that motion, the phonons' mean energy is 13 meV, and so the Huang–Rhys factor is 38. That makes the band 0.18 eV wide at half its height in the cold, and 0.37 eV at 300 K. The two states' parabolas cross 0.13 eV up, which is the classical barrier to capture without light. Any error in HSE06's gap passes into these energies. This capture is at the level (+1/0), 0.98 eV above the valence-band top and 0.20 eV below the conduction-band bottom. That isn't among the levels above, since the state at a charge of 0 misses being stable by 0.14 eV where it comes nearest. In that state the electron traps itself. It is shared by two Bi, which close from 4.41 to 3.86 Å and hold 27% and 21% of its orbital.", "With the Fermi level at the valence-band top, the formation energy is 1.12 eV at a charge of 0. By these runs that charge is never stable."]}, "run_times": {"this_property": ["Our DFT code, r²SCAN single point, 2 runs (10 atoms): 8 s (4×4×4 k-mesh) and 16 s (5×5×5 k-mesh) on 4 vCPUs (Intel Xeon).", "Our DFT code, r²SCAN single point with band energies, 3 runs (10 atoms, 4×4×4 k-mesh): from 8 s (bands at 10 k-points) to 12 s (bands at 34 k-points) on 4 vCPUs, summing to 29 s.", "Our DFT code, HSE06 single point with band energies (10 atoms, 4×4×4 k-mesh, bands at 2 k-points): 2.0 min on 16 vCPUs (Intel Xeon).", "Our DFT code, r²SCAN DFPT Γ-point phonons, permittivity and Born charges with their ground state (10 atoms, 81 k-points, 375-point k-mesh for the density and further k-points of its own for the field's response): 5.4 min on 4 vCPUs (AMD EPYC).", "pydefect, finite-size charge corrections, 23 runs: 2 to 5 s each on 4 vCPUs, summing to 75 s.", "Its runs, timed or not, include those on the perfect crystal, and any on an element, but not those behind its hull of competing phases."]}}